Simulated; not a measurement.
{"formula": "LaRu2Al5", "space_group": "Immm", "property": "relaxed structure and formation energy", "method": {"name": "r²SCAN", "program": "dft", "known_error": "On alloys and other crystals with few anions or none in our tests, it missed measured formation enthalpies by 0.05 eV per atom and volumes by 1.5% on average. Its competing phases and elements may have used any of our builds. Put on one zero, their energies agreed within 0.13 meV per atom in nine of ten, but about one magnetic run in fifty ended in another state."}, "notes": ["A learned potential took the relaxation's first steps, and DFT finished it. No distortion of lower symmetry was looked for, except any that an order of spins or orbitals brings, so the crystal may be unstable against one.", "The hull is built from a list of measured and predicted phases of these elements, in the same method. Most of those were relaxed by a learned potential and then loosely by DFT, which in a few left the potential's cell as it was.", "In our tests the cohesive energies of 22 transition metals missed by 0.4 eV per atom on average, and a compound carries its elements' errors in proportion.", "The states at the Fermi level are averaged over about 0.1 eV.", "A label such as Al1 counts that element's sites, in the structure's order.", "The formation energy is relative to double hcp La, hcp Ru and fcc Al.", "Our list of phases has no other structure of this formula, so none was compared."], "structure": {"cell": {"a": 3.971, "b": 7.359, "c": 9.973}, "sites": [["La", "2a", 0, 0, 0], ["Ru", "4j", 0.5, 0, 0.2583], ["Al", "2d", 0.5, 0, 0.5], ["Al", "8l", 0, 0.1868, 0.342]], "relaxed_in": "r²SCAN", "before_relaxation": {"source": "a calculated one from the Alexandria database", "space_group": "Immm", "cell": {"a": 3.993, "b": 7.394, "c": 9.978}, "sites": [["La", "2a", 0, 0, 0], ["Ru", "4j", 0.5, 0, 0.2576], ["Al", "2d", 0.5, 0, 0.5], ["Al", "8l", 0, 0.1875, 0.3433]]}}, "values": {"formation_energy_eV_per_atom": -0.582, "energy_above_hull_meV_per_atom": 111, "cohesive_energy_eV_per_atom": 4.89, "band_gap_eV": 0.0, "states_at_fermi_level_per_eV_per_atom": 0.49, "unenhanced_sommerfeld_coefficient_mJ_per_K2_per_mol_of_atoms": 1.15, "density_g_per_cm3": 5.42, "volume_Å3_per_atom": 18.21, "magnetic_order": "none", "dimensions_of_bonding": 3, "is_polar": false, "nearest_neighbours_Å": {"Ru–Al": 2.41, "La–Ru": 3.25}, "neighbours": {"La": "4 Ru at 3.25 Å, 14 Al (8 at 3.43 and 6 at 3.68 Å) and 2 La at 3.97 Å", "Ru": "7 Al (1 at 2.41, 2 at 2.51 and 4 at 2.56 Å) and 2 La at 3.25 Å", "Al1": "2 Ru at 2.41 Å (180° apart), 8 Al at 2.88 Å and 2 La at 3.68 Å", "Al2": "3 Ru (1 at 2.51 and 2 at 2.56 Å), 6 Al at 2.75 to 3.15 Å and 3 La (2 at 3.43 and 1 at 3.68 Å)"}, "shortest_distances_of_other_pairs_Å": {"Ru–Ru": 3.97}, "lowest_mixture_of_other_formulas": [{"formula": "RuAl2", "space_group": "Fddd", "share_of_atoms": 0.75, "formation_energy_eV_per_atom": -0.769, "structure_is_from": "the Materials Project"}, {"formula": "LaAl", "space_group": "Cmcm", "share_of_atoms": 0.25, "formation_energy_eV_per_atom": -0.466, "structure_is_from": "the Materials Project"}], "energy_above_that_mixture_meV_per_atom": 111}, "notes_on_the_results": {"notes": ["No lower state came from starting with parallel or opposed spins."]}, "run_times": {"relaxation_and_ground_state": ["The learned potential PET-MAD, first guess at the structure, which DFT may not use (8 atoms): 11 s on 4 vCPUs (AMD EPYC).", "r²SCAN single point, 7 runs (8 atoms): from 11 s (288 k-points, light settings) to 27 s (288 k-points, spin-polarised, light settings) on 4 vCPUs (Intel Xeon), summing to 2.1 min.", "r²SCAN single point, 4 runs (16 atoms, 144 k-points, spin-polarised, light settings): 11 to 12 s each on 16 vCPUs (Intel Xeon), summing to 46 s.", "r²SCAN relaxation, 2 runs (8 atoms): 12 s (640 k-points, 4 steps) and 13 s (288 k-points, 6 steps) on 16 vCPUs (Intel Xeon).", "r²SCAN single point with band energies (8 atoms, 288 k-points, bands at 286 k-points): 16 s on 16 vCPUs (Intel Xeon).", "Together these used 32 vCPU-minutes."]}}